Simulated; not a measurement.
{"formula": "Fe5Si", "space_group": "Cmmm", "property": "optical response and colour of a metal", "method": {"name": "r²SCAN", "program": "dft", "known_error": "In our tests on 21 metals, its reflectance near 633 nm missed the measured one by 4 percentage points in the median, but by 19 to 28 in copper, TiN and AuAl₂, and in an earlier test by 38 in VN."}, "notes": ["The spectrum is that of independent particles, without local fields or spin–orbit coupling. The free electrons' damping isn't calculated, but taken as 0.1 eV. The transitions between bands are smeared by 0.1 eV, and their lifetimes, which would smooth peaks and dips, are left out.", "A reflectance is a flat surface's at normal incidence, and the colour is that of its mirror reflection in daylight. They and ε are means over polarisations. The film is free-standing and has that mean ε, and the sunlight is AM1.5G. The sphere is far smaller than the wavelength, and a value for a range is a mean over photon energy.", "These are the figures of the magnetic order that is given, and can change much with that order. The plasma energy and colour can be far off if the moments are false.", "The lowest plasmon is taken as the first energy at which ε₁ rises through zero with an ε₂ under 2, or under 5 if that zero is sharp. The strongest peak of energy loss can lie far higher. Over 8 eV ε₁ often grazes zero, so the plasmon can be many eV wide, and another zero could have counted. Its energy hasn't been tested against measurement.", "The remaining notes are on the crystal's structure and ground state.", "r²SCAN puts the magnetic metals Cr, Fe and Co too low in energy beside many of their compounds, so one that has been made can seem unstable, most of all where that element is among its competing phases.", "r²SCAN can give a metal moments that are too large, or that the real one lacks, and can choose the wrong order."], "caution": "The crystal's structure or ground state is in some doubt; see the notes after the results.", "values": {"unscreened_plasma_energy_of_free_electrons_eV": 5.14, "least_unscreened_plasma_energy_over_polarisations_eV": 4.79, "polarisation_of_plasmon_and_onset": "along a", "lowest_plasmon_eV": 18.54, "interband_onset_eV": null, "reflectance_percent": {"450 nm": 49, "550 nm": 54, "633 nm": 58, "650 nm": 58}, "permittivity_at_633_nm": {"ε1": -3.7, "ε2": 20}, "interband_ε2": {"0.5 eV": 73, "0.75 eV": 42, "1 eV": 30, "1.25 eV": 27, "1.5 eV": 24, "2 eV": 19, "3 eV": 15, "5 eV": 6.9}, "plasmonic_quality_−ε1/ε2_at_633_nm": 0.19, "colour_CIELAB": {"L*": 78, "a*": 2, "b*": 5, "C*": 5}, "sunlight_absorbed_by_an_opaque_piece_percent": 39, "daylight_through_a_10_nm_film_percent": 26, "width_of_hyperbolic_range_eV": 0.0, "absorption_of_a_small_sphere_in_water_um2_per_um3": {"400 to 700 nm": 16, "700 to 1350 nm": 5.3}, "mean_interband_ε2_from_800_to_2500_nm": 36}, "structure": {"cell": {"a": 3.904, "b": 11.68, "c": 3.041}, "sites": [["Fe", "2a", 0, 0, 0], ["Fe", "4i", 0, 0.3341, 0], ["Fe", "4j", 0, 0.1637, 0.5], ["Si", "2c", 0.5, 0, 0.5]], "relaxed_in": "r²SCAN", "starting_structure": "a calculated one from the Alexandria database"}, "ground_state": {"method": "r²SCAN", "program": "dft", "energy_above_hull_meV_per_atom": 30, "magnetic_order": "ferromagnetic"}, "notes_on_the_results": {"notes": ["The free electrons' plasma energy is 5.14 eV (5.5 along a, 4.8 along b and 5.1 along c). The plasmon is given for light polarised along a, where the crystal conducts best. That polarisation's ε₁ first rises through zero at 2.46 eV, but with an ε₂ of 14 that is too damped to count as a plasmon. The lowest zero that is sharp, or has little loss, is the plasmon at 18.54 eV.", "Up to 8 eV, the mean ε₂ of the transitions between bands has a local peak of 6.8 at 7.4 eV. For light polarised along a, the ε₂ of the transitions between bands is already over 1 at 0.3 eV, the lowest energy that is looked at, so no onset is given. A clear window, in which it stays under 1 just above the plasmon, is looked for only where the plasmon lies under 5 eV.", "At 633 nm, depending on the polarisation, it reflects 58% along a, 59% along b and 55% along c, a contrast of 4 points.", "The absorption of a small sphere of it in water has no strong, clear peak between 0.5 and 5 eV, but rises to 71 μm² per μm³ by 5 eV. The sphere's plasmon needs ε₁ near −3.5 and a small ε₂.", "From 5.57 eV to 6.87 eV, ε₁ is negative for one polarisation and positive for another, and that is the widest of several such stretches. But to count as hyperbolic it has to be larger in size than ε₂ in both, and no such range is 0.05 eV wide. Within that stretch it comes nearest at 6.56 eV, where ε is −0.05 + 5.1i along a, −0.78 + 5.2i along b and 1.2 + 6.4i along c.", "The remaining notes are on the crystal's structure and ground state.", "Another structure of this formula, one from Alexandria in space group P-3m1, lies 29 meV per atom below the crystal."]}, "run_times": {"this_property": ["r²SCAN single point with independent-particle optics (6 atoms, 1,188 k-points, 594-point k-mesh for the optics, 99 bands, k·p interpolation between the k-points, spin-polarised): 89 s on 4 vCPUs (AMD EPYC)."]}}